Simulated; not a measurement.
{"formula": "La3Ni", "space_group": "P2_1/m", "property": "magnetic ground state among collinear orders", "method": {"name": "r²SCAN", "program": "dft", "known_error": "On metals with no moment on V to Ni or in an f shell in our tests, it told rightly whether a magnet has a net moment or is an antiferromagnet in 4 of 7, gave moments to 7 of 18 that have no magnetic order, and made weak magnets' moments several times too large. Its competing phases and elements may have used any of our builds. Put on one zero, their energies agreed within 0.13 meV per atom in nine of ten, but about one magnetic run in fifty ended in another state."}, "notes": ["The moments are spins alone, and a site's is that within a sphere whose radius is about 0.4 of its atom's shortest bond.", "A label such as La1 counts that element's sites, in the structure's order.", "The polarisation is averaged over about 0.1 eV."], "caution": "Some of these results are doubtful; see the notes after them.", "values": {"magnetic_order": "ferromagnetic", "kind_of_order_is_decided_in_this_method": false, "net_moment_μB_per_formula_unit": 0.32, "magnetisation_T": 0.03, "site_moments_μB": {"La1": 0.12, "La2": 0.09, "La3": -0.08, "Ni": 0.04}, "spin_polarisation_at_fermi_level_percent": 12, "list_of_orders": [{"order": "parallel spins", "energy_meV_per_magnetic_atom": 0}, {"order": "no moments", "energy_meV_per_magnetic_atom": 13.2}]}, "structure": {"cell": {"a": 7.411, "b": 3.845, "c": 8.91, "beta": 102.04}, "sites": [["La", "2e", 0.079, 0.25, 0.3485], ["La", "2e", 0.5942, 0.25, 0.3496], ["La", "2e", 0.7397, 0.25, 0.9705], ["Ni", "2e", 0.2067, 0.25, 0.7931]], "relaxed_in": "r²SCAN", "starting_structure": "a calculated one from the Alexandria database"}, "ground_state": {"method": "r²SCAN", "program": "dft", "energy_above_hull_meV_per_atom": 28}, "notes_on_the_results": {"notes": ["By their coarse meshes of k-points, the list's energies can be several meV off.", "The crystal lies 28 meV per atom above another structure of this formula, one from the Materials Project in space group Pnma.", "The magnetic order is undecided, since a rougher run with opposed spins, which are slight within the atomic spheres, ended near or below parallel spins and wasn't followed up. The values are for the lowest of the other states. DFT often gives a metal weak moments that the real one lacks, so this one's may not be real.", "No state is clearly lower than this one, of those found from nine collinear starts. The list's distances and energies, per La, are from rougher runs with fewer k-points, on the structure relaxed from parallel spins. With the two compared states relaxed and with the full k-points, the best other state lies 7.8 meV per La higher. One rougher run, whose opposed spins are slight within the atomic spheres, ended 2.7 meV per La above parallel spins, and isn't counted among the other states. So parallel spins may lead by less or not at all."]}}